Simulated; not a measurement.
{"formula": "Ni21B6Sb2", "space_group": "Fm-3m", "property": "Mössbauer parameters", "of": {"nucleus": "121Sb"}, "method": {"name": "r²SCAN", "program": "dft", "known_error": "In our tests its isomer shifts missed 16 measured ones by 0.5 mm/s on average, and its quadrupole couplings missed 83 measured ones of various elements, three of them Sb's, by 10% in the median."}, "notes": ["The parameters are for atoms at rest. Velocities are for the γ ray of 37.13 keV.", "The hyperfine field rests on the calculated magnetic order, leaves out its orbital and dipolar parts, and isn't given as a value. At Sb in Pd₂MnSb it was 15% too large (Phys. Rev. C 13, OSTI 7362589).", "The isomer shift is against InSb, from the density at the nucleus by a straight line that is fitted to the measured shifts of 16 sites. In our tests that line put InSb itself at +0.47 mm/s, and not at zero. How well it ranks similar crystals hasn't been tested.", "The values leave out spin–orbit coupling.", "The remaining notes are on the crystal's structure and ground state.", "r²SCAN can give a metal moments that are too large, or that the real one lacks, and can choose the wrong order."], "values": {"sites": {"Sb": {"isomer_shift_mm_per_s": 2.74, "quadrupole_coupling_mm_per_s": 0, "contact_hyperfine_field_T": null}}}, "structure": {"cell": {"a": 10.492}, "sites": [["Ni", "4a", 0, 0, 0], ["Ni", "32f", 0.3843, 0.3843, 0.3843], ["Ni", "48h", 0, 0.168, 0.168], ["B", "24e", 0.272, 0, 0], ["Sb", "8c", 0.25, 0.25, 0.25]], "relaxed_in": "r²SCAN", "starting_structure": "a measured one from the Crystallography Open Database"}, "ground_state": {"method": "r²SCAN", "program": "dft", "energy_above_hull_meV_per_atom": 0, "magnetic_order": "ferromagnetic"}, "notes_on_the_results": {"notes": ["At Sb the calculation gives a contact hyperfine field of +5.5 T, counted as positive along the crystal's net spin moment.", "By Löwdin's projections, Sb's valence shell holds 1.58 s and 3.57 p electrons. These counts move charge from anions to cations, so they compare only between sites with like neighbours, and to about 0.03 electron. In a few test crystals an s electron was worth about −19 mm/s of shift, and a p electron +1."]}, "run_times": {"this_property": ["r²SCAN single point with electric field gradients, 2 runs (29 atoms, spin-polarised): 47 s (6×6×6 k-mesh) and 50 s (7×7×7 k-mesh) on 16 vCPUs (AMD EPYC).", "r²SCAN single point (29 atoms, 8×8×8 k-mesh, spin-polarised): 79 s on 16 vCPUs (AMD EPYC).", "Together these used 47 vCPU-minutes."]}}